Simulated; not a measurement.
{"formula": "Sr3Rh7Sn2", "space_group": "R-3m", "property": "Bader charges", "method": {"name": "r²SCAN, with Bader's analysis of the density", "program": "our DFT code", "known_error": "In our tests on over 100 crystals, our DFT code's and VASP's mean charges of an element differed by 0.01 e in the median, and by about 0.3 e at most, in perchlorates, where our DFT code's match a calculation with all the electrons."}, "notes": ["Sites are numbered by element in the order of the structure's list, and are given only where an element's atoms differ by 0.05 e or more.", "A Bader charge is not an oxidation state: in a salt it's usually smaller, and in an alloy it also counts how the atoms share the space.", "Our own script averages the atoms' charges, and gives any maximum of the density on a bond between two like atoms of a non-metal or metalloid to those atoms.", "Electrons between the atoms, as in an electride, count as an atom's unless the density has a maximum there.", "The values leave out spin–orbit coupling."], "structure": {"cell": {"a": 5.703, "c": 25.022}, "sites": [["Sr", "3a", 0, 0, 0], ["Sr", "6c", 0, 0, 0.1394], ["Rh", "3b", 0, 0, 0.5], ["Rh", "18h", 0.1653, 0.8347, 0.4159], ["Sn", "6c", 0, 0, 0.3332]], "relaxed_in": "r²SCAN", "starting_structure": "a calculated one from the Alexandria database"}, "values": {"mean_charges_e": {"Sr": 1.32, "Rh": -0.71, "Sn": 0.5}, "charges_of_unlike_sites_e": {"Rh1": -0.6, "Rh2": -0.73}, "mean_basin_volumes_Å3": {"Sr": 17.6, "Rh": 21.0, "Sn": 17.6}}, "ground_state": {"method": "r²SCAN", "program": "our DFT code", "energy_above_hull_meV_per_atom": 28, "magnetic_order": "none"}, "run_times": {"this_property": ["Our DFT code, r²SCAN single point with Bader charges (12 atoms, 392 k-points): 35 s on 4 vCPUs (AMD EPYC)."]}}